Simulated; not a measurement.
{"formula": "LiI", "space_group": "P6_3mc", "property": "second-order optical susceptibility", "method": {"name": "r²SCAN perturbation theory to third order, for the electrons at low frequency with the ions held, on the structure from r²SCAN+rVV10", "program": "The DFT code, with our own scripts for the figures over directions", "known_error": "In our tests on 17 crystals with gaps over 1.5 eV in r²SCAN, a main entry was typically 15% from the one measured with infrared light and at worst 3 times it, in NaNO₂, and small entries were far rougher."}, "notes": ["The response has local fields but no excitons, and keeps r²SCAN's own gap, which is about 5.1 eV on its k-mesh, though a mesh can miss the band edges.", "d is half of χ⁽²⁾, in Voigt's notation with x along a and z along c. Symmetry, and Kleinman's at low frequency, gives the entries that aren't listed, and all change sign in the inverted crystal.", "A powder's d is Kurtz and Perry's root mean square over orientations, which ignores phase matching. The largest d is a size, without its sign.", "Miller's ratio is the powder's d over the cube of the mean linear susceptibility.", "The values leave out spin–orbit coupling.", "The remaining notes are on the crystal's structure and ground state.", "The gap of a halide in r²SCAN+rVV10 is typically 25 to 35% too narrow, by our tests.", "With spin–orbit coupling a gap in r²SCAN+rVV10 is usually too narrow, so it needn't be nearer the real one than the gap without."], "values": {"powder_d_pm_per_V": 0.14, "largest_d_with_pump_and_harmonic_polarised_alike_pm_per_V": 0.17, "light_polarised_for_that_d": "at θ = 39° from z, at any φ", "d_pm_per_V": {"d33": -0.14, "d31": -0.11}, "refractive_indices_for_light_polarised": {"across c": 1.749, "along c": 1.757}, "miller_ratio_pm_per_V": 0.016}, "measured": ["Measured on LiI (Fm-3m): refractive index 1.955 (at 589 nm, 298 K).", "Measured on LiI (Fm-3m): refractive index 1.96 (at 470 nm, Eu-activated).", "Measured on LiI (NaCl type, Fm-3m): refractive index 1.96 (single crystal, at 470 nm)."], "structure": {"cell": {"a": 4.503, "c": 7.311}, "sites": [["Li", "2b", "1/3", "2/3", 0], ["I", "2b", "1/3", "2/3", 0.377]], "relaxed_in": "r²SCAN+rVV10", "starting_structure": "a calculated one from the Materials Project"}, "ground_state": {"method": "r²SCAN+rVV10", "program": "dft", "energy_above_hull_meV_per_atom": 0, "magnetic_order": "none"}, "run_times": {"this_property": ["r²SCAN DFPT Raman tensors and χ⁽²⁾ with their ground state (4 atoms, 48 k-points, 245-point k-mesh for the density and further k-points of its own for the field's response): 22 s on 16 vCPUs (AMD EPYC)."]}}